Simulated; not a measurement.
{"what": "The passage of one Rh atom through graphene with a four-atom hole (one C and its three neighbours) whose 6 rim atoms each carry one H.", "series": ["Metals through graphene with a four-atom hole (one C and its three neighbours) whose 6 rim atoms each carry one H (the metal changes)", "Rh through openings in graphene (the opening changes)"], "method": "Plane-wave PAW DFT in our DFT code, with a smooth cutoff about 510 eV, Gaussian smearing of 0.05 eV, a dipole correction and a search for lower electronic states at each minimum and top. Structures, and every value that names no other method, are from r²SCAN+rVV10 on a shifted 2×2 k-mesh, at its own lattice constant. The values of HSE06+rVV10, rev-vdW-DF2, RPBE are single points at those structures, and not their own minima or saddles. HSE06's rVV10 has our DFT code's own fitted damping. RPBE has no dispersion. Each value under energies includes the change that r²SCAN+rVV10 gave on a shifted 4×4 k-mesh. The periodic cell is neutral, with one guest, and the sheet free-standing, with no substrate, metal film or field. Energies are static, with no zero-point or thermal terms, and with collinear spin and no spin–orbit coupling.", "search": "The learned potential PET-MAD-S 1.6 proposed the structures: it dropped the atom on up to ten spots of each face (or of one, where they're alike) and put it at 16 random places in the sheet, all within 3.0 Å of the defect's middle, and relaxed 4 ways through, of which 2 had their minima relaxed in DFT. The minima and tops given here were then relaxed in r²SCAN+rVV10, with every atom free and the cell fixed, the tops by a climbing elastic band. The atom was also dropped into the widest channel in r²SCAN+rVV10 itself. The path is the lowest over all those hops, which may be joined through copies by symmetry. Hops that looked far lower than the highest weren't climbed. No path was tried on which the atom stays behind in place of one of the sheet's, so a lower route may exist. The landings and the path were chosen on the coarser k-mesh. In choosing the deepest minimum, one more within 0.15 eV of the lowest was also compared on the finer one.", "lab_check": "The barriers are unchecked, as we found no measured one for a metal's passage through a known opening. Against related measurements, mostly on supported sheets or bulk crystals, r²SCAN+rVV10 missed two of our marks. Taking a top under the free atom's energy plus 0.3 eV as passable, it gave 4 of 5 reported outcomes (3 of them inferred with DFT's help), but not the only one that was blocked, Au at bilayer silica. For K on graphene it gave a binding 46% (0.46 eV) stronger, and a height just over 7% lower, than those on graphite, against marks of 25% and 7%. It met our marks on 6 bond lengths in graphene's holes (1.2% off on average; 4 are EXAFS fits of N-doped carbon powders) and on adatoms' sites and magnetism (5 of 6 right, but not Co's site).", "known_errors": "The search can miss a lower path or minimum. A second one, with other random starts and twice the effort, moved 5 of 58 random cases' barriers by over 0.1 eV: one down by 0.4 eV (53%), and four up by 8 to 14%. Another learned potential led DFT to a barrier over 0.1 eV lower in 2 of 27 (by 4 to 5%), and to such a deeper minimum in 1 of 28 (by 7% of its binding). Cells about twice as large moved 10 barriers by 0.05 eV on average (1.5% of their mean, but 45% of the smallest), and their binding energies by up to 7%, though the cases that depend most on the k-mesh weren't among them. In 4 cases VASP, on the same structures, differed by up to 0.02 eV in the barrier (at most 8%) and up to 0.13 eV in the binding energy (29% of that one).", "definitions": "A minimum counts if the guest has pulled none of the sheet's atoms from its place and lies within 3.8 Å of the defect's axis, or else only where no other was found. A landing is the lowest such one that an atom dropped from that side relaxed into, which can lie within the sheet, or at which the proposed paths stopped at over 0.5 Å from the middle on that side, if the way from there has the same top. A barrier is the path's top over that landing, so it leaves out the energy to get away again afterwards. The binding energy is the free atom's and the empty sheet's, less that of the deepest minimum that counts, which needn't lie on the path. A height is over the sheet's middle plane, as that lies about the atom. The solid metal is fcc Rh.", "empty_sheet": {"cell": "C68H6", "unstrained_lattice_constant_A": 2.455, "faces_are_alike": true, "widest_straight_channel_radius_to_the_nuclei_A": 1.66, "buckling_A": 1.85, "cell_moment_muB": {"r²SCAN+rVV10": 2.0, "HSE06+rVV10": 2.0, "rev-vdW-DF2": 2.0, "RPBE": 2.0}, "work_function_of_the_upper_face_eV": 4.23, "about": "This is the lowest form that was found from starts near the plain cut. One whose atoms have hopped to other sites could be lower.", "largest_move_as_the_opening_relaxed_A": 1.59}, "free_atom_moment_muB": {"r²SCAN+rVV10": 3.0, "HSE06+rVV10": 3.0, "rev-vdW-DF2": 3.0, "RPBE": 3.0}, "outcome": "In r²SCAN+rVV10 the opening holds the atom 1.5 eV more tightly than the perfect sheet does, so getting away costs more than passing.", "energies": {"barrier_from_above_eV": {"r²SCAN+rVV10": 0.4, "HSE06+rVV10": 0.4, "rev-vdW-DF2": 0.41, "RPBE": 0.41}, "binding_energy_eV": {"r²SCAN+rVV10": 2.88, "HSE06+rVV10": 2.57, "rev-vdW-DF2": 3.39, "RPBE": 2.35}, "top_over_the_free_atom_eV": {"r²SCAN+rVV10": -2.47, "HSE06+rVV10": -2.17, "rev-vdW-DF2": -2.97, "RPBE": -1.94}, "deepest_minimum_over_the_solid_metal_eV": {"r²SCAN+rVV10": 2.91}, "top_over_the_solid_metal_eV": {"r²SCAN+rVV10": 3.31}, "deepest_minimum_over_an_adatom_on_the_perfect_sheet_eV": {"r²SCAN+rVV10": -1.48, "HSE06+rVV10": -1.3, "rev-vdW-DF2": -1.61, "RPBE": -1.45}, "top_over_an_adatom_on_the_perfect_sheet_eV": {"r²SCAN+rVV10": -1.08, "HSE06+rVV10": -0.9, "rev-vdW-DF2": -1.2, "RPBE": -1.03}}, "agreement": {"barrier_from_above": "The 4 functionals span 0.01 eV (2% of r²SCAN+rVV10's value), and agree on the sign.", "binding_energy": "The 4 functionals span 1.04 eV (36% of r²SCAN+rVV10's value), and agree on the sign.", "top_over_the_free_atom": "The 4 functionals span 1.03 eV (42% of r²SCAN+rVV10's value), and agree on the sign."}, "rates": {"about": "log₁₀ of the passages a second of an atom at the upper landing, by Arrhenius's law with an assumed, and not calculated, attempt frequency of 10¹³ per second. It leaves out getting away on the far side, and the atom's leaving by easier ways.", "at_100_C": {"r²SCAN+rVV10": 7.6, "HSE06+rVV10": 7.6, "rev-vdW-DF2": 7.5, "RPBE": 7.5, "spread_in_decades": 0.1}, "at_400_C": {"r²SCAN+rVV10": 10.0, "HSE06+rVV10": 10.0, "rev-vdW-DF2": 9.9, "RPBE": 9.9, "spread_in_decades": 0.1}}, "landing_from_above": {"height_A": 0.73, "nearest_neighbours_A": {"H": [1.75], "C": [1.97, 2.19, 2.28]}, "guest_hirshfeld_moment_muB": 0.05, "guest_bader_charge_e": 0.23, "largest_move_of_a_sheet_atom_A": 1.7, "cell_moment_muB": {"r²SCAN+rVV10": 1.0, "HSE06+rVV10": 1.0, "rev-vdW-DF2": 0.99, "RPBE": 1.0}, "work_function_of_the_upper_face_eV": 4.24}, "top_of_the_path": {"height_A": 0.31, "nearest_neighbours_A": {"H": [1.86], "C": [1.99, 2.0]}, "guest_hirshfeld_moment_muB": 0.08, "guest_bader_charge_e": 0.24, "largest_move_of_a_sheet_atom_A": 1.19, "cell_moment_muB": {"r²SCAN+rVV10": 1.0, "HSE06+rVV10": 1.0, "rev-vdW-DF2": 0.99, "RPBE": 1.0}, "work_function_of_the_upper_face_eV": 4.31, "energy_of_bending_the_sheet_alone_eV": 1.51}, "lower_minimum_with_an_atom_of_the_sheet_out_of_its_place": {"under_the_deepest_that_counts_eV": 0.15, "height_A": -1.51, "from_the_axis_A": 1.82, "nearest_neighbours_A": {"H": [1.55], "C": [1.91, 2.02]}, "sheet_bonds_opened": ["C–H from 1.08 to 2.54 Å"]}, "path": {"about": "From above to below, in r²SCAN+rVV10, without the finer mesh. Energies count from the landing from above, and the images' include the smearing's entropy.", "steps": [{"minimum_eV": 0.0, "height_A": 0.73, "nearest_neighbours_A": {"H": [1.75], "C": [1.97, 2.19, 2.28]}}, {"hop": "climbed", "top_eV": 0.41, "images_height_A": [0.73, 0.31, -0.6, 0.53, -0.73], "images_eV": [0.0, 0.41, 0.06, 0.12, 0.0], "images_cell_moment_muB": [1.0, 1.0, 1.0, 1.0, 1.0], "its_dips_relaxed": [{"minimum_eV": 0.01, "height_A": -0.71, "nearest_neighbours_A": {"H": [1.75], "C": [1.97, 2.19, 2.27]}}]}, {"minimum_eV": 0.0, "height_A": -0.73, "nearest_neighbours_A": {"H": [1.75], "C": [1.97, 2.19, 2.28]}}], "crosses_this_far_from_the_axis_A": 0.8, "higher_paths_tops_eV": [0.75, 0.83]}, "structures": {"about": "Cartesian positions in Å, from r²SCAN+rVV10, of the guest and of 24 of the sheet's atoms about its way.", "cell": [[14.728, 0.0, 0.0], [-7.364, 12.755, 0.0], [0.0, 0.0, 14.0]], "empty": ["C -1.37 2.21 0.92", "C -1.26 3.55 0.54", "C 1.23 -2.29 -0.92", "C 2.45 -2.87 -0.54", "C 2.52 0.05 -0.02", "C 3.68 -0.70 -0.20", "C 1.30 2.16 0.02", "C 2.51 1.45 0.00", "C -0.01 4.25 0.35", "C 1.24 3.54 0.20", "C 3.73 2.15 0.00", "C -3.67 -0.69 0.25", "C -2.43 -2.83 -0.25", "C -2.55 0.05 0.67", "C -3.72 2.15 0.33", "C -2.54 1.46 0.68", "C -1.23 -2.23 -0.67", "C -0.01 -2.93 -0.68", "H -1.23 -1.19 -0.97", "H -1.65 -0.47 0.97", "H -0.54 1.70 1.38", "H 0.41 1.59 -0.18", "H 1.58 -0.44 0.17", "H 1.20 -1.31 -1.38"], "landing_from_above": ["Rh 0.62 0.92 0.39", "C -1.21 2.12 0.53", "C -1.20 3.50 0.12", "C 1.19 -2.25 -0.09", "C 2.43 -2.86 -0.18", "C 2.52 0.10 -0.84", "C 3.67 -0.69 -0.42", "C 1.29 2.24 -0.91", "C 2.52 1.49 -0.71", "C 0.01 4.24 -0.09", "C 1.24 3.59 -0.36", "C 3.71 2.15 -0.29", "C -3.70 -0.70 0.52", "C -2.45 -2.85 0.18", "C -2.57 0.07 0.85", "C -3.69 2.12 0.27", "C -2.48 1.43 0.58", "C -1.23 -2.23 -0.06", "C -0.02 -2.93 -0.05", "H -1.17 -1.19 -0.31", "H -1.70 -0.42 1.28", "H -0.44 1.89 1.40", "H 0.67 2.06 -1.79", "H 1.80 -0.36 -1.51", "H 1.11 -1.17 0.02"], "top_of_the_path": ["Rh 0.08 0.77 0.38", "C -1.29 2.16 0.82", "C -1.23 3.54 0.46", "C 1.20 -2.38 -1.02", "C 2.44 -2.90 -0.60", "C 2.53 0.11 -0.48", "C 3.68 -0.69 -0.40", "C 1.26 2.18 -0.36", "C 2.53 1.48 -0.33", "C 0.00 4.24 0.26", "C 1.23 3.56 0.06", "C 3.73 2.16 -0.08", "C -3.66 -0.70 0.30", "C -2.43 -2.85 -0.18", "C -2.53 0.04 0.70", "C -3.72 2.14 0.40", "C -2.53 1.44 0.69", "C -1.24 -2.27 -0.65", "C -0.02 -2.98 -0.66", "H -1.24 -1.24 -0.99", "H -1.65 -0.49 1.08", "H -0.62 1.85 1.72", "H 0.65 1.98 -1.28", "H 1.56 -0.33 -0.68", "H 1.14 -1.51 -1.65"]}, "run_times": ["relaxation with r²SCAN+rVV10 in our DFT code (2 atoms): 4 s on 8 vCPUs (AMD EPYC).", "starting structures, relaxed by the learned potential PET-MAD-S 1.6 (74 atoms): 132 s on 4 vCPUs (AMD EPYC).", "r²SCAN+rVV10 relaxations in our DFT code, with searches for lower electronic states, 31 runs (74 to 75 atoms): 224 to 545 s each on 16 vCPUs (AMD EPYC, Intel Xeon).", "a search for resting places and paths, by the learned potential PET-MAD-S 1.6 (75 atoms): 981 s on 8 vCPUs (Intel Xeon).", "r²SCAN+rVV10 climbing elastic band in our DFT code, with a search for lower electronic states at its top, 11 runs (75 atoms): 679 to 2,286 s each on 16 vCPUs (AMD EPYC, Intel Xeon).", "single points in our DFT code, with searches for lower electronic states, by r²SCAN+rVV10, rev-vdW-DF2, RPBE, 5 runs (1 to 75 atoms): 53 to 436 s each on 16 vCPUs (AMD EPYC, Intel Xeon).", "HSE06+rVV10 single point in our DFT code, started from r²SCAN+rVV10's, with searches for lower electronic states, 4 runs (1 to 75 atoms): 14 to 48 s each on one H200.", "single points in our DFT code, with searches for lower electronic states, by r²SCAN+rVV10 (74 atoms): 123 s on 16 vCPUs (AMD EPYC).", "r²SCAN+rVV10 relaxation of the solid metal in our DFT code (1 atoms): 10 s on 8 vCPUs (AMD EPYC)."]}